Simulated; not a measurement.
{"material": "amorphous SiO₂/largely crystalline HfO₂ with an oxide layer of 75% Ga and 25% Sn", "family": "dipole layers between amorphous silica and largely crystalline hafnia", "design": {"dopant": "Ga", "codopant": "Sn", "share": 25}, "added_cations_1e14_per_cm2": {"Ga": 5.44, "Sn": 1.81}, "method": "Learned potentials made this structure. NEP89 quenched the two films, and PET-MAD relaxed them, and then, with every mass set to 25 u, melted the middle of the stack at 5000 K, held it at 3200 K for 4.5 ps, cooled it to 1400 K in 9 ps and then to 100 K, and relaxed it. r²SCAN at 500 eV (PAW, Γ point, dipole correction) then relaxed it for up to 12 steps, towards 0.12 eV/Å. Atoms tagged 0 stayed where the potentials put them, and those tagged 2 moved as one body. The undoped stacks' and crystalline oxides' values were calculated beforehand in the DFT code, with the same PAW files. A threshold shift is the vacuum step of a blank, which is the same stack with a layer of HfO₂, less this stack's.", "check_against_measurements": "This method missed its check: for six elements, differences between mean shifts were 0.32 V off, where 0.25 was allowed and predicting no change gives 0.44. That supports a large change's direction, and not its size. The other quantities are unchecked. No measured shift was compared for Ga. No measured shift was compared for Sn.", "limits": "There is no silicon channel, gate metal or fixed charge, and the layer was put at the interface by hand. The potentials have no explicit long-range electrostatics. PET-MAD's energies favour large dipoles more than r²SCAN's do, so it probably exaggerates differences between layers. The slab's free faces can set its gap. The melt's height is fixed by an assumed volume for each oxide, which the added thickness mostly repeats.", "note": "This is one small glass. Its step scatters from glass to glass by 0.6 to 1.2 V, depending on the layer, so only the mean of many is a prediction. A state's shares are as the DFT code divides it among the atoms, and another division would give other shares.", "zero_of_the_shifts": "The blank only adds HfO₂ to HfO₂, which should shift nothing, yet its vacuum step lies 0.26 ± 0.05 V from that of the stack with no layer, for an unknown cause. So the zero of these shifts is unsure by about that much, and those from the blank were mostly more negative than the measured ones.", "threshold_shift_of_all_cells_V": {"mean": 0.078, "standard_error": 0.067, "cells": 119, "mean_from_the_stack_with_no_layer": 0.344}, "r2SCAN": {"vacuum_step_hafnia_less_silica_eV": -0.748, "slab_gap_eV": 3.851, "highest_filled_state_shares": {"Si": 0.01, "O": 0.95, "Hf": 0.04, "Ga": 0.0, "Sn": 0.0}, "lowest_empty_state_shares": {"Si": 0.03, "O": 0.57, "Hf": 0.11, "Ga": 0.16, "Sn": 0.13}, "threshold_shift_V": 0.352, "largest_force_left_eV_per_angstrom": 0.083, "dopants": {"Ga": {"effective_coordination_number": 4.01, "oxygen_bond_angstrom": 1.884, "share_of_its_oxygens_on_Si": 0.1, "share_of_its_oxygens_on_Hf": 0.85}, "Sn": {"effective_coordination_number": 5.25, "oxygen_bond_angstrom": 2.039, "share_of_its_oxygens_on_Si": 0.45, "share_of_its_oxygens_on_Hf": 0.64}}, "Si_O_Si_bridges": 43, "oxygens_on_one_Si": 10, "O_O_bonds": 0}, "structure_from_the_learned_potentials": {"cell_angstrom": [10.5, 10.5, 30.0], "elements": "Si O O Si Si Si Si O O Si Si O Si O O O O O O Si O O Si O O O O Si O Si O Si O O O O O O Si O O O Si O Si O Si Si O Si O Si Si O O Si O O O O O O O Si O Si O O O O O O O O O O Hf O O O O O O Hf Hf O Hf Hf Hf Hf O Hf O O Hf Hf Hf O O O O O O Hf Hf O O O O O O O Hf O O Hf O O O O O Hf O Hf O O O O O O O Hf O Hf O Hf Hf O O O Hf O Hf Hf O O Ga O Ga O O O O Ga O O O O Ga Ga O Ga Sn O Sn", "tags": "111001111100101010001101100110101000101010111000011100101001101101110101111211211211111112111211211121221121112122111221211122121221121121112211111111111111111111111", "positions_angstrom": [[8.58, 10.486, 13.551], [4.028, 3.917, 10.967], [3.383, 8.467, 12.443], [3.596, 3.694, 6.736], [5.059, 10.08, 8.555], [7.34, 4.298, 12.294], [9.386, 7.622, 14.887], [9.416, 10.41, 12.193], [0.473, 4.556, 14.289], [1.978, 9.289, 12.305], [6.963, 6.134, 8.323], [6.933, 4.547, 8.613], [9.822, 9.285, 11.122], [4.485, 0.013, 5.345], [6.0, 3.695, 13.013], [4.47, 0.942, 7.859], [5.154, 7.159, 13.972], [0.477, 1.61, 8.002], [4.698, 9.013, 7.408], [1.615, 8.083, 7.194], [4.509, 6.335, 11.575], [10.357, 5.896, 9.437], [4.222, 6.594, 6.688], [10.358, 4.728, 11.695], [7.75, 3.517, 10.938], [10.227, 4.294, 7.345], [6.672, 10.283, 8.722], [4.776, 7.65, 12.477], [2.183, 10.425, 11.184], [5.058, 1.201, 6.342], [8.556, 4.04, 13.374], [3.952, 9.093, 5.944], [9.956, 10.183, 9.778], [4.401, 7.62, 5.408], [2.312, 8.982, 5.985], [0.42, 6.954, 7.122], [8.812, 9.065, 14.381], [8.428, 6.353, 7.62], [4.204, 3.011, 9.67], [5.656, 6.439, 7.431], [0.663, 8.519, 11.709], [4.059, 3.789, 8.283], [3.607, 0.561, 10.858], [3.208, 1.78, 9.89], [7.128, 3.203, 9.484], [4.502, 2.638, 5.891], [7.608, 0.792, 7.823], [0.862, 3.185, 7.82], [8.03, 2.126, 8.694], [7.273, 7.334, 11.154], [9.236, 1.155, 14.446], [0.793, 4.936, 10.35], [9.959, 5.845, 7.861], [2.048, 3.235, 6.719], [8.68, 8.123, 11.089], [10.395, 0.1, 8.256], [6.842, 7.039, 9.632], [1.39, 3.783, 9.246], [3.802, 5.15, 6.087], [4.419, 9.917, 10.008], [4.374, 1.045, 12.19], [8.996, 0.065, 7.394], [9.276, 6.478, 13.73], [3.449, 5.153, 11.776], [0.916, 9.347, 7.995], [9.879, 5.013, 13.239], [5.725, 2.466, 9.753], [6.131, 8.277, 11.836], [6.688, 1.162, 6.507], [2.088, 5.611, 11.034], [2.917, 7.122, 7.603], [7.297, 5.89, 11.947], [3.861, 7.563, 21.2], [2.63, 7.078, 18.104], [2.328, 9.925, 18.398], [6.796, 0.25, 24.655], [5.155, 2.206, 16.704], [7.278, 10.444, 18.481], [8.726, 6.026, 23.015], [6.361, 1.815, 19.97], [9.076, 5.299, 17.657], [9.99, 3.986, 22.273], [1.211, 10.205, 16.175], [5.88, 10.202, 19.913], [5.034, 5.502, 14.96], [9.118, 7.406, 20.812], [3.486, 5.156, 17.693], [5.578, 6.829, 19.95], [0.237, 2.339, 21.281], [5.323, 5.827, 23.524], [7.292, 6.784, 18.768], [5.602, 2.344, 21.779], [4.098, 5.307, 19.711], [3.636, 9.418, 23.483], [2.865, 8.432, 19.628], [10.409, 5.93, 21.718], [7.662, 7.605, 22.309], [3.832, 10.298, 20.544], [9.344, 0.217, 17.082], [1.527, 3.442, 19.892], [6.708, 4.828, 24.498], [6.991, 2.829, 17.516], [0.428, 7.527, 22.779], [5.556, 9.869, 23.464], [1.771, 8.187, 16.524], [6.528, 8.478, 20.787], [7.47, 2.693, 22.565], [6.287, 6.063, 21.674], [9.401, 2.511, 19.517], [3.79, 3.072, 18.025], [2.048, 2.49, 22.399], [0.004, 5.515, 19.657], [2.8, 0.561, 22.227], [6.121, 7.897, 23.635], [5.319, 5.918, 17.058], [9.429, 6.973, 18.803], [4.425, 1.056, 15.057], [6.441, 0.282, 21.847], [4.682, 4.113, 22.501], [4.936, 8.548, 18.756], [3.569, 6.558, 24.027], [2.987, 4.13, 21.246], [1.008, 1.77, 17.89], [0.288, 10.324, 18.524], [8.604, 9.284, 22.926], [9.948, 0.818, 22.37], [9.596, 3.042, 16.492], [8.96, 2.414, 24.604], [3.096, 5.986, 15.716], [1.896, 5.652, 21.992], [4.516, 1.304, 23.051], [0.047, 3.845, 18.242], [6.353, 9.37, 16.068], [8.238, 0.942, 23.485], [1.134, 8.198, 20.419], [10.26, 9.277, 21.668], [8.362, 4.069, 23.7], [9.517, 9.97, 19.936], [1.389, 0.811, 20.395], [3.891, 2.36, 20.601], [2.519, 7.685, 22.782], [1.514, 9.616, 22.531], [2.88, 1.488, 19.008], [0.114, 1.39, 15.813], [3.362, 4.811, 13.383], [0.448, 7.552, 15.262], [7.907, 3.354, 15.834], [1.839, 2.133, 15.028], [7.814, 1.79, 18.832], [7.039, 0.266, 13.198], [8.466, 7.557, 16.346], [4.207, 3.729, 15.672], [6.626, 2.216, 15.187], [7.339, 6.042, 17.027], [3.481, 9.076, 15.885], [7.082, 5.011, 15.507], [0.132, 8.325, 17.885], [4.607, 0.624, 17.922], [7.916, 9.598, 16.837], [2.753, 0.234, 14.997], [1.608, 4.426, 17.084], [4.854, 9.411, 17.027], [2.218, 4.151, 15.03], [1.73, 9.995, 13.709], [5.694, 1.651, 13.496]]}, "structure_after_r2SCAN": {"cell_angstrom": [10.5, 10.5, 30.0], "elements": "Si O O Si Si Si Si O O Si Si O Si O O O O O O Si O O Si O O O O Si O Si O Si O O O O O O Si O O O Si O Si O Si Si O Si O Si Si O O Si O O O O O O O Si O Si O O O O O O O O O O Hf O O O O O O Hf Hf O Hf Hf Hf Hf O Hf O O Hf Hf Hf O O O O O O Hf Hf O O O O O O O Hf O O Hf O O O O O Hf O Hf O O O O O O O Hf O Hf O Hf Hf O O O Hf O Hf Hf O O Ga O Ga O O O O Ga O O O O Ga Ga O Ga Sn O Sn", "tags": "111001111100101010001101100110101000101010111000011100101001101101110101111211211211111112111211211121221121112122111221211122121221121121112211111111111111111111111", "positions_angstrom": [[8.594, 10.552, 13.518], [4.063, 3.97, 10.955], [3.422, 8.541, 12.404], [3.596, 3.694, 6.736], [5.059, 10.08, 8.555], [7.361, 4.323, 12.275], [9.354, 7.701, 14.868], [9.444, 10.412, 12.179], [0.472, 4.67, 14.29], [1.998, 9.33, 12.283], [6.963, 6.134, 8.323], [6.933, 4.547, 8.613], [9.845, 9.288, 11.111], [4.485, 0.013, 5.345], [6.017, 3.72, 12.978], [4.47, 0.942, 7.859], [5.163, 7.227, 13.949], [0.477, 1.61, 8.002], [4.698, 9.013, 7.408], [1.615, 8.083, 7.194], [4.506, 6.388, 11.558], [10.358, 5.898, 9.434], [4.222, 6.594, 6.688], [10.359, 4.775, 11.696], [7.79, 3.529, 10.931], [10.227, 4.294, 7.345], [6.672, 10.283, 8.722], [4.797, 7.704, 12.447], [2.183, 10.482, 11.18], [5.058, 1.201, 6.342], [8.56, 4.1, 13.377], [3.952, 9.093, 5.944], [9.966, 10.194, 9.776], [4.401, 7.62, 5.408], [2.312, 8.982, 5.985], [0.42, 6.954, 7.122], [8.78, 9.145, 14.376], [8.428, 6.353, 7.62], [4.225, 3.037, 9.677], [5.656, 6.439, 7.431], [0.697, 8.537, 11.687], [4.059, 3.789, 8.283], [3.62, 0.594, 10.859], [3.224, 1.817, 9.9], [7.142, 3.208, 9.489], [4.502, 2.638, 5.891], [7.608, 0.792, 7.823], [0.862, 3.185, 7.82], [8.03, 2.126, 8.694], [7.296, 7.353, 11.133], [9.273, 1.22, 14.394], [0.796, 4.944, 10.345], [9.959, 5.845, 7.861], [2.048, 3.235, 6.719], [8.713, 8.12, 11.072], [10.395, 0.1, 8.256], [6.846, 7.057, 9.618], [1.39, 3.783, 9.246], [3.802, 5.15, 6.087], [4.418, 9.939, 10.011], [4.387, 1.078, 12.19], [8.996, 0.065, 7.394], [9.241, 6.551, 13.717], [3.461, 5.196, 11.759], [0.916, 9.347, 7.995], [9.869, 5.088, 13.232], [5.738, 2.479, 9.769], [6.167, 8.304, 11.815], [6.688, 1.162, 6.507], [2.095, 5.623, 11.013], [2.917, 7.122, 7.603], [7.311, 5.909, 11.917], [3.843, 7.608, 21.16], [2.624, 7.13, 18.083], [2.314, 9.987, 18.376], [6.786, 0.298, 24.618], [5.143, 2.268, 16.694], [7.264, 10.496, 18.447], [8.716, 6.075, 22.978], [6.343, 1.868, 19.943], [9.072, 5.375, 17.626], [9.98, 4.034, 22.237], [1.211, 10.271, 16.139], [5.864, 10.247, 19.884], [5.031, 5.581, 14.946], [9.11, 7.463, 20.787], [3.477, 5.223, 17.667], [5.569, 6.87, 19.918], [0.229, 2.39, 21.251], [5.314, 5.875, 23.488], [7.296, 6.836, 18.766], [5.586, 2.402, 21.749], [4.093, 5.34, 19.681], [3.627, 9.466, 23.446], [2.851, 8.49, 19.591], [10.399, 5.977, 21.692], [7.653, 7.653, 22.272], [3.832, 10.324, 20.519], [9.336, 0.281, 17.046], [1.514, 3.498, 19.861], [6.699, 4.876, 24.462], [6.967, 2.908, 17.512], [0.419, 7.576, 22.742], [5.546, 9.917, 23.428], [1.776, 8.224, 16.48], [6.49, 8.522, 20.773], [7.46, 2.741, 22.528], [6.28, 6.101, 21.633], [9.381, 2.566, 19.491], [3.779, 3.124, 18.007], [2.038, 2.538, 22.363], [-0.014, 5.57, 19.629], [2.791, 0.61, 22.19], [6.112, 7.945, 23.598], [5.304, 6.023, 17.045], [9.438, 7.041, 18.788], [4.401, 1.159, 15.04], [6.432, 0.33, 21.81], [4.672, 4.162, 22.464], [4.931, 8.601, 18.716], [3.56, 6.606, 23.99], [2.974, 4.178, 21.216], [0.995, 1.829, 17.859], [0.277, 10.378, 18.485], [8.595, 9.332, 22.889], [9.939, 0.866, 22.333], [9.577, 3.099, 16.479], [8.951, 2.462, 24.567], [3.071, 6.082, 15.693], [1.887, 5.701, 21.955], [4.507, 1.352, 23.014], [0.029, 3.907, 18.216], [6.342, 9.512, 16.018], [8.229, 0.991, 23.448], [1.122, 8.237, 20.379], [10.253, 9.329, 21.641], [8.353, 4.118, 23.663], [9.512, 10.005, 19.895], [1.383, 0.869, 20.366], [3.863, 2.384, 20.588], [2.51, 7.734, 22.746], [1.505, 9.665, 22.494], [2.865, 1.551, 18.973], [0.12, 1.46, 15.782], [3.376, 4.865, 13.37], [0.414, 7.636, 15.238], [7.89, 3.429, 15.835], [1.834, 2.224, 14.99], [7.794, 1.842, 18.805], [7.066, 0.364, 13.14], [8.43, 7.64, 16.324], [4.198, 3.83, 15.685], [6.627, 2.27, 15.184], [7.334, 6.121, 17.018], [3.48, 9.153, 15.868], [7.054, 5.074, 15.509], [0.15, 8.372, 17.846], [4.594, 0.682, 17.896], [7.907, 9.664, 16.808], [2.751, 0.293, 14.976], [1.599, 4.493, 17.065], [4.859, 9.47, 16.998], [2.212, 4.235, 15.01], [1.749, 10.017, 13.695], [5.703, 1.708, 13.487]]}, "run_times": ["melt and quench of 2 cells with the learned potential PET-MAD, 64 runs (165 atoms): 4,170 to 7,216 s each on 4 vCPUs (AMD EPYC).", "r²SCAN relaxation, 128 runs (165 atoms): 129 to 1,462 s each on 16 vCPUs (AMD EPYC, Intel Xeon).", "HSE06 single point, 4 runs (165 atoms): 573 to 1,313 s each on 16 vCPUs (AMD EPYC, Intel Xeon)."]}